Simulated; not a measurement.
{"formula": "RbAcSiO4", "space_group": "P2_1/m", "property": "relaxed structure and formation energy", "method": {"name": "r²SCAN", "program": "dft", "known_error": "On oxides and halides in our tests, it missed measured formation enthalpies by 0.07 eV per atom and volumes by 1% on average."}, "notes": ["A learned potential took the relaxation's first steps, and DFT finished it. No distortion of lower symmetry was looked for, except any that an order of spins or orbitals brings, so the crystal may be unstable against one.", "The values with spin–orbit coupling rest on a further run, with no atom moved. All the others leave it out.", "The hull is built from a list of measured and predicted phases of these elements, in the same method. Most of those were relaxed by a learned potential and then loosely by DFT, which in a few left the potential's cell as it was.", "A label such as O1 counts that element's sites, in the structure's order.", "The formation energy is relative to bcc Rb, fcc Ac, diamond Si and O₂ molecules.", "Our list of phases has no other structure of this formula, so none was compared.", "Actinium has no stable isotope, so this crystal is radioactive.", "The gap in r²SCAN is typically 20 to 30% too narrow, by our tests."], "structure": {"cell": {"a": 6.092, "b": 5.642, "c": 7.731, "beta": 103.39}, "sites": [["Rb", "2e", 0.2221, 0.25, 0.4374], ["Ac", "2e", 0.26, 0.25, 0.941], ["Si", "2e", 0.7298, 0.25, 0.8241], ["O", "2e", 0.8829, 0.25, 0.0313], ["O", "2e", 0.904, 0.25, 0.694], ["O", "4f", 0.4382, 0.5204, 0.1954]], "relaxed_in": "r²SCAN", "before_relaxation": {"source": "a calculated one from the Alexandria database", "space_group": "P2_1/m", "cell": {"a": 6.112, "b": 5.732, "c": 7.845, "beta": 102.88}, "sites": [["Rb", "2e", 0.215, 0.25, 0.4324], ["Ac", "2e", 0.2625, 0.25, 0.9433], ["Si", "2e", 0.7348, 0.25, 0.8277], ["O", "2e", 0.8873, 0.25, 0.033], ["O", "2e", 0.9115, 0.25, 0.6979], ["O", "4f", 0.4348, 0.5216, 0.1916]]}}, "values": {"formation_energy_eV_per_atom": -3.093, "energy_above_hull_meV_per_atom": 29, "cohesive_energy_eV_per_atom": 5.99, "band_gap_eV": 4.85, "gap_is_direct": false, "least_direct_gap_eV": 4.91, "density_g_per_cm3": 5.2, "volume_Å3_per_atom": 18.46, "magnetic_order": "none", "formation_energy_with_spin_orbit_eV_per_atom": -3.091, "band_gap_with_spin_orbit_eV": 4.81, "least_direct_gap_with_spin_orbit_eV": 4.9, "dimensions_of_bonding": 3, "is_polar": false, "nearest_neighbours_Å": {"Si–O": 1.62, "Ac–O": 2.53, "Rb–O": 2.95}, "neighbours": {"Rb": "8 O at 2.95 to 3.36 Å", "Ac": "8 O at 2.53 to 2.97 Å [1 more O at 3.70 Å]", "Si": "4 O (1 at 1.62, 2 at 1.64 and 1 at 1.66 Å) [SiO₄ tetrahedron, angles 105 to 115°]", "O1": "1 Si at 1.66 Å, 3 Ac (1 at 2.55 and 2 at 2.97 Å) and 1 Rb at 3.33 Å", "O2": "1 Si at 1.62 Å, 1 Ac at 2.54 Å and 3 Rb (2 at 3.04 and 1 at 3.08 Å)", "O3": "1 Si at 1.64 Å, 2 Ac at 2.53 and 2.66 Å and 2 Rb at 2.95 and 3.36 Å"}, "shortest_distances_of_other_pairs_Å": {"Ac–Si": 3.15, "Rb–Si": 3.52, "Rb–Ac": 3.85}, "lowest_mixture_of_other_formulas": [{"formula": "Ac2SiO5", "space_group": "P2_1/c", "share_of_atoms": 0.571, "formation_energy_eV_per_atom": -3.591, "structure_is_by_analogy": true}, {"formula": "Rb2SiO3", "space_group": "P2_1/c", "share_of_atoms": 0.429, "formation_energy_eV_per_atom": -2.498, "structure_is_from": "the Materials Project"}], "energy_above_that_mixture_meV_per_atom": 29}, "notes_on_the_results": {"notes": ["Through its 8 O, Ac shares edges with 4 Ac and 4 Si, and corners with 2 Ac. Through its 4 O, Si shares edges with 4 Ac. That count leaves out Rb.", "No moments survive from a start with parallel spins.", "The band gap is indirect, from a point near k = (0.03, 0.31, −0.03) to Γ. The least direct gap lies at Γ. Here k is in the reciprocal axes of the conventional cell."]}, "run_times": {"relaxation_and_ground_state": ["The learned potential PET-MAD, first guess at the structure, which DFT may not use (14 atoms): 12 s on 4 vCPUs (AMD EPYC).", "r²SCAN single point, 2 runs (14 atoms): 14 s (24 k-points) and 52 s (36 k-points, spin-polarised) on 4 vCPUs (Intel Xeon).", "r²SCAN single point (14 atoms, 160 k-points): 5 s on 16 vCPUs (AMD EPYC).", "r²SCAN relaxation (14 atoms, 36 k-points, 9 steps): 25 s on 16 vCPUs (Intel Xeon).", "r²SCAN single point with band energies (14 atoms, 36 k-points, bands at 100 k-points): 5 s on 16 vCPUs (AMD EPYC).", "r²SCAN single point with band energies, 2 runs (14 atoms, 36 k-points): 20 s (bands at 15 k-points) and 39 s (bands at 29 k-points) on 4 vCPUs (Intel Xeon).", "r²SCAN+SOC single point with band energies (14 atoms, 24 k-points, bands at 15 k-points): 19 s on 16 vCPUs (AMD EPYC).", "Together these used 24 vCPU-minutes."]}}